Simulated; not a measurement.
{"formula": "CsKTlSb", "space_group": "Amm2", "property": "effective masses", "method": {"name": "r²SCAN+rVV10 without spin–orbit coupling or phonons, as the bare bands' conductivity masses, averaged over each edge's carriers at 300 K", "program": "The DFT code and BoltzTraP2 26.3.1", "known_error": "Without spin–orbit coupling, masses in compounds of Tl, Pb, Bi, Po or At can be far off, and in our tests on two lead chalcogenides were about four times the measured ones or more."}, "notes": ["A carrier's mass is the harmonic mean over directions.", "The distance to the next band is the least at one k-point, among the states within 0.1 eV of the edge.", "Spin–orbit coupling on its heavy atoms can change the masses markedly.", "Coordinates of k are in the reciprocal axes of the conventional cell.", "The remaining notes are on the crystal's structure and ground state.", "With spin–orbit coupling a gap in r²SCAN+rVV10 is usually too narrow, so it needn't be nearer the real one than the gap without."], "caution": "The crystal's structure or ground state is in some doubt; see the notes after the results.", "structure": {"cell": {"a": 4.621, "b": 5.501, "c": 13.815}, "sites": [["Cs", "2a", 0, 0, 0], ["K", "2b", 0.5, 0, 0.2903], ["Tl", "2b", 0.5, 0, 0.5866], ["Sb", "2a", 0, 0, 0.7215]], "relaxed_in": "r²SCAN+rVV10", "starting_structure": "a calculated one from the Alexandria database"}, "values": {"electron_mass_mₑ": 0.67, "electron_masses_by_direction_mₑ": {"along a": 0.53, "along b": 0.68, "along c": 0.91}, "electron_density_of_states_mass_mₑ": 1.3, "effective_density_of_conduction_states_at_300_K_per_cm3": 3.8e+19, "conduction_bottom_at": "near k = (0, 0.53, 0)", "distance_to_the_next_conduction_band_eV": 1.38, "hole_mass_mₑ": 0.88, "hole_masses_by_direction_mₑ": {"along c": 0.51, "along a": 0.99, "along b": 2.4}, "hole_density_of_states_mass_mₑ": 2.1, "effective_density_of_valence_states_at_300_K_per_cm3": 7.4e+19, "valence_top_at": "near k = (0.07, 0.54, 0)", "distance_to_the_next_valence_band_eV": 0.28}, "ground_state": {"method": "r²SCAN+rVV10", "program": "dft", "energy_above_hull_meV_per_atom": 53, "magnetic_order": "none"}, "notes_on_the_results": {"notes": ["The remaining notes are on the crystal's structure and ground state.", "In r²SCAN+rVV10, a gap as narrow as this crystal's is often half the real one, or less."]}, "run_times": {"this_property": ["r²SCAN+rVV10 single point with band energies, 3 runs (4 atoms, 144 k-points): from 8 s (bands at 1 k-point) to 17 s (bands at 126 k-points) on 4 vCPUs (Intel Xeon), summing to 40 s.", "r²SCAN+rVV10 single point with band energies, 4 runs (4 atoms, 144 k-points): from 5 s (bands at 242 k-points) to 10 s (bands at 320 k-points) on 16 vCPUs (Intel Xeon), summing to 30 s.", "BoltzTraP2, band interpolation and Boltzmann transport (4 atoms, 3 bands, 676 irreducible k-points): 25 s on 4 vCPUs (Intel Xeon).", "Together these used 12 vCPU-minutes."]}}